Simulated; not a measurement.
{"formula": "YTiO3", "space_group": "Pnma", "property": "the optical frequencies, with the atoms that move in each", "method": {"name": "lattice dynamics at Γ, starting from the crystal as relaxed in BLYP", "program": "our DFT code", "run_in": "BLYP", "as_run": ["Our DFT code calculated the vibrations at Γ by perturbation theory in BLYP, for the relaxed crystal, in its magnetic order."], "in_general": "The harmonic frequencies at the zone centre of the primitive cell are calculated in the ground state's own method and magnetic order, for a metal or an insulator. They leave out the longitudinal shift, anharmonicity and the rest of the zone, so they can't show that a crystal is stable. Against 15 or more crystals' measurements, r²SCAN's and HSE06's highest frequency was typically 2 or 3% off, more if soft. Our DFT code gives the force constants, or VASP the forces on displaced atoms, from which our own scripts take them. The scripts impose the crystal's symmetry and the acoustic sum rule, and find the modes.", "caveats": ["The ground state's runs didn't search the filling of the open d or f shell, so a state of lower energy, perhaps with a gap, may have been missed."]}, "notes": ["Our DFT code calculated the vibrations at Γ by perturbation theory in BLYP, for the relaxed crystal, in its magnetic order."], "structure": {"cell": {"a": 5.744, "b": 7.777, "c": 5.39}, "sites": [["Y", "4c", 0.07, 0.25, 0.4786], ["Ti", "4a", 0, 0, 0], ["O", "4c", 0.4523, 0.25, 0.6227], ["O", "8d", 0.1972, 0.5592, 0.6913]], "relaxed_in": "BLYP", "starting_structure": "a measured one from the Crystallography Open Database"}, "values": {"lowest_optical_vibration_at_Γ_in_cm⁻¹": 87, "highest_vibration_at_Γ_without_the_longitudinal_shift_in_cm⁻¹": 498}, "notes_on_the_results": {"notes": ["Optical vibrations at Γ in cm⁻¹, each with the element that has the largest share of its kinetic energy: 87 (67% Y), 123 (74% Y), 126 (93% Y), 131 (93% Y), 133 (65% Y), 134 (74% Y), 138 (90% Y), 143 (54% O), 151 (76% Y), 156 (38% Ti), 179 (45% Y), 184 (74% Ti), 194 (97% Y), 207 (38% Y), 219 (90% Ti), 234 (73% Ti), 238 (72% O), 251 (75% O), 258 (53% O), 276 (91% O), 278 (66% Ti), 280 (74% Ti), 293 (50% Ti), 295 (90% O), 298 (97% O), 302 (98% O), 303 (78% Ti), 305 (95% O), 320 (65% O), 320 (95% O), 321 (78% O), 328 (60% Ti), 332 (71% Ti), 337 (60% O), 339 (52% Ti), 351 (99% O), 366 (72% O), 374 (60% Ti), 385 (100% O), 389 (100% O), 391 (98% O), 401 (87% O), 414 (93% O), 420 (100% O), 441 (94% O), 442 (100% O), 452 (99% O), 452 (100% O), 465 (93% O), 467 (97% O), 470 (94% O), 471 (100% O), 472 (98% O), 480 (98% O), 493 (80% O), 496 (92% O), 498 (100% O).", "Each element's frequency in cm⁻¹, if one of its atoms moved in every primitive cell, all in step, with the other atoms held, as a root mean square over sites and directions: Y 173, Ti 281 and O 375. The root mean square of all the frequencies at Γ, with the three acoustic ones as zero, is 326 cm⁻¹."]}, "run_times": {"this_calculation": ["Our DFT code, BLYP DFPT Γ-point phonons with their ground state (20 atoms, 392 k-points, spin-polarised): 88 min on 16 vCPUs (Intel Xeon)."]}}